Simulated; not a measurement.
{"material": "amorphous CaHfO₃ on Si", "family": "amorphous insulators on silicon, germanium and other cubic channels", "design": {"channel": "Si", "host": "Hf", "guest": "Ca", "share": 0.5, "nitrogen": 0}, "what": "one periodic stack of amorphous CaHfO₃ and Si(001), with two interfaces", "formula": "Ca23Hf23O85Si88", "method": "A stack is periodic, with two abrupt interfaces on Si(001), and has no native oxide, interlayer, hydrogen or fixed charge. The insulator has just enough extra anions to take the electrons of the faces' cut bonds. The insulator was melted and quenched between the faces by the learned potential PET-MAD, with every mass set to 25 u, under restraints that keep the channel whole, its back bonds free of anions, the anions apart and the film unpolarised. Then r²SCAN relaxed it for up to about eight steps at one k-point, with the channel's inner planes held, and lined up the two sides by the potentials at their atoms. The insulator's edges are medians over 6 cells of the glass alone, which PET-MAD quenched and r²SCAN relaxed. They are from PBE0 with 1/ε∞ of exact exchange, in one snapshot of PET-MAD's zero-point and 300 K vibrations. The channel's edges are HSE06's at r²SCAN's lattice, with the valence edge raised as spin–orbit coupling raises r²SCAN's. The code is our DFT code, but for the channel's lattice and spin–orbit shift and the glass's ε∞, which are VASP's.", "check_against_measurements": {"summary": "This method failed its check, against internal photoemission from one group on 12 channels and photoemission from seven groups on silicon. Between channels, a change in the insulator's conduction edge over the channel's valence edge was 0.68 eV off (root mean square), where 0.5 was allowed and predicting no change gives 0.70. A change of insulator was 0.69 eV off for electrons, against 0.64, and 0.87 for holes, against 0.92. Without silica, both were about twice as far off as predicting no change. Against internal photoemission, the conduction edges of insulators other than silica lay 0.5 eV too low on silicon, on average, and 0.5 eV too high on germanium. Barriers for holes were 0.7 eV too high on average, and Al₂O₃'s and HfO₂'s on silicon 0.9 to 2.3 eV too high. Nine of the alloy channels weren't compared, SiGe among them. The channel's gap, which the barrier for electrons subtracts, is unchecked, as are the density, the permittivity and the bonds.", "properties": {}}, "caveats": ["The potential feels no long-range field, and it sets where the ions near the interface end up, and so the interface's dipole. Melting eight pairs again in r²SCAN moved their mean barriers by up to 0.7 eV, and the standard errors leave that out.", "A stack has a gap if r²SCAN gives it over 0.3 eV at its one k-point. The others are averaged in, and the mean is unsound if they are the majority.", "By our own rule, a cell is partly crystallised if its cations' strongest Bragg peak is over half a perfect crystal's. Glassy ones have 0.15 to 0.4 of it, and some lie between.", "The hybrid's gaps of these glasses can miss those of real films by about 2 eV either way. Silica's is 9.9 eV against a measured 8.9 (Afanas'ev and Stesmans, 2000)."], "against_photoemission": "This very pair wasn't compared. In the check's Al₂Hf₂O₇ on Si, the insulator's conduction edge over the channel's valence edge is 0.76 eV below one group's measured value, and the barrier for holes is 1.77 eV above one group's measured value. In the check's HfO₂ on Si, the insulator's conduction edge over the channel's valence edge is 0.65 eV below the median of 3 series of measurements (whose values span 0.1 eV), and the barrier for holes is 1.12 eV above the median of 6 series of measurements (whose values span 0.6 eV). In the check's Hf₀.₇Si₀.₃O₂ on Si, the insulator's conduction edge over the channel's valence edge is 0.37 eV below the median of 2 series of measurements (whose values span 0.5 eV), and the barrier for holes is 1.20 eV above the median of 2 series of measurements (whose values span 0.6 eV). In the check's Hf₀.₉Si₀.₁O₂ on Si, the insulator's conduction edge over the channel's valence edge is 0.25 eV below one group's measured value, and the barrier for holes is 0.63 eV above one group's measured value. This design may miss by another amount.", "this_stack": {"electron_barrier_ev": 1.365, "hole_barrier_ev": 3.461, "r2scan_gap_at_one_k_point_ev": 1.22}, "mean_of_all_stacks": {"electron_barrier_ev": 1.688, "hole_barrier_ev": 3.138, "percent_with_a_gap": 100.0}, "partly_crystallised": false, "strongest_bragg_peak_of_the_cations": 0.255, "mean_atom_of_the_channel_faces": {"bonds_to_insulator_anions": 2.0, "bonds_to_insulator_cations": 0.0, "bonds_along_the_face": 0.0, "share_with_under_four_bonds": 0.0}, "largest_force_left_ev_angstrom": 0.096, "quench_ps": 13.8, "structure_from_learned_potential": {"lattice_angstrom": [[10.88, 0.0, 0.0], [0.0, 10.88, 0.0], [0.0, 0.0, 32.263]], "sites_fractional": [["Si", 0.0201, 0.0103, 0.4204], ["Si", 0.2245, 0.2224, 0.4243], ["Si", 0.9846, 0.4798, 0.421], ["Si", 0.2688, 0.7705, 0.4147], ["Si", 0.4844, 0.974, 0.4194], ["Si", 0.7763, 0.2714, 0.4259], ["Si", 0.4955, 0.5281, 0.4266], ["Si", 0.722, 0.7221, 0.4269], ["Si", 0.124, 0.3681, 0.3802], ["Si", 0.3726, 0.1224, 0.381], ["Si", 0.1251, 0.8785, 0.3758], ["Si", 0.3747, 0.6243, 0.3758], ["Si", 0.6174, 0.3759, 0.3872], ["Si", 0.8773, 0.1279, 0.3806], ["Si", 0.6316, 0.8703, 0.3799], ["Si", 0.8705, 0.6235, 0.3823], ["Si", 0.9996, 0.2489, 0.3367], ["Si", 0.2521, 0.0026, 0.3358], ["Si", 0.9958, 0.7475, 0.3381], ["Si", 0.2469, 0.496, 0.3373], ["Si", 0.5005, 0.2514, 0.3403], ["Si", 0.7524, 0.0015, 0.3383], ["Si", 0.5029, 0.7507, 0.3362], ["Si", 0.7439, 0.4968, 0.3399], ["Si", 0.125, 0.125, 0.2951], ["Si", 0.375, 0.375, 0.2951], ["Si", 0.125, 0.625, 0.2951], ["Si", 0.375, 0.875, 0.2951], ["Si", 0.625, 0.125, 0.2951], ["Si", 0.875, 0.375, 0.2951], ["Si", 0.625, 0.625, 0.2951], ["Si", 0.875, 0.875, 0.2951], ["Si", 0.0, 0.0, 0.2529], ["Si", 0.25, 0.25, 0.2529], ["Si", 0.0, 0.5, 0.2529], ["Si", 0.25, 0.75, 0.2529], ["Si", 0.5, 0.0, 0.2529], ["Si", 0.75, 0.25, 0.2529], ["Si", 0.5, 0.5, 0.2529], ["Si", 0.75, 0.75, 0.2529], ["Si", 0.125, 0.375, 0.2108], ["Si", 0.375, 0.125, 0.2108], ["Si", 0.125, 0.875, 0.2108], ["Si", 0.375, 0.625, 0.2108], ["Si", 0.625, 0.375, 0.2108], ["Si", 0.875, 0.125, 0.2108], ["Si", 0.625, 0.875, 0.2108], ["Si", 0.875, 0.625, 0.2108], ["Si", 0.0, 0.25, 0.1686], ["Si", 0.25, 0.0, 0.1686], ["Si", 0.0, 0.75, 0.1686], ["Si", 0.25, 0.5, 0.1686], ["Si", 0.5, 0.25, 0.1686], ["Si", 0.75, 0.0, 0.1686], ["Si", 0.5, 0.75, 0.1686], ["Si", 0.75, 0.5, 0.1686], ["Si", 0.125, 0.125, 0.1265], ["Si", 0.375, 0.375, 0.1265], ["Si", 0.125, 0.625, 0.1265], ["Si", 0.375, 0.875, 0.1265], ["Si", 0.625, 0.125, 0.1265], ["Si", 0.875, 0.375, 0.1265], ["Si", 0.625, 0.625, 0.1265], ["Si", 0.875, 0.875, 0.1265], ["Si", 0.9983, 0.0023, 0.0824], ["Si", 0.2501, 0.2494, 0.0833], ["Si", 0.9975, 0.503, 0.0855], ["Si", 0.2572, 0.7426, 0.0844], ["Si", 0.498, 0.0009, 0.0838], ["Si", 0.7534, 0.2494, 0.0822], ["Si", 0.5023, 0.499, 0.0817], ["Si", 0.7488, 0.7519, 0.083], ["Si", 0.1231, 0.3802, 0.044], ["Si", 0.3727, 0.1232, 0.0397], ["Si", 0.1286, 0.8685, 0.0456], ["Si", 0.3804, 0.6221, 0.0373], ["Si", 0.6339, 0.3799, 0.0388], ["Si", 0.8774, 0.1269, 0.0362], ["Si", 0.6225, 0.8782, 0.0406], ["Si", 0.8777, 0.6277, 0.0416], ["Si", 0.9887, 0.2813, 0.9974], ["Si", 0.2656, 0.9626, 0.0009], ["Si", 0.0239, 0.736, 0.0009], ["Si", 0.2232, 0.5196, 0.9989], ["Si", 0.5186, 0.2376, 0.9999], ["Si", 0.7208, 0.0241, 0.9968], ["Si", 0.4863, 0.7699, 0.9948], ["Si", 0.7811, 0.4887, 0.9954], ["Ca", 0.7191, 0.4855, 0.8865], ["O", 0.3815, 0.5686, 0.6591], ["Hf", 0.0486, 0.671, 0.8464], ["O", 0.6367, 0.2903, 0.8911], ["Ca", 0.0294, 0.5717, 0.5792], ["O", 0.2531, 0.3315, 0.8832], ["O", 0.5434, 0.7344, 0.9499], ["O", 0.6047, 0.6316, 0.4369], ["O", 0.9823, 0.2545, 0.6627], ["O", 0.9237, 0.1608, 0.5836], ["O", 0.4156, 0.5228, 0.4686], ["Ca", 0.9131, 0.1775, 0.7417], ["O", 0.4839, 0.1515, 0.554], ["Ca", 0.4269, 0.526, 0.7262], ["O", 0.9425, 0.3806, 0.7459], ["O", 0.8754, 0.3841, 0.4374], ["O", 0.5735, 0.719, 0.5511], ["Hf", 0.3194, 0.1986, 0.751], ["Hf", 0.7323, 0.9491, 0.6699], ["O", 0.2418, 0.4529, 0.9546], ["O", 0.9743, 0.7989, 0.9592], ["Hf", 0.9229, 0.7705, 0.7468], ["O", 0.7361, 0.1894, 0.7746], ["O", 0.3748, 0.7858, 0.6055], ["Hf", 0.9819, 0.4397, 0.6812], ["O", 0.3818, 0.3339, 0.7138], ["Ca", 0.1136, 0.9717, 0.7793], ["O", 0.0502, 0.8202, 0.7009], ["O", 0.3518, 0.704, 0.7451], ["O", 0.7713, 0.9285, 0.5353], ["O", 0.9339, 0.8091, 0.8614], ["O", 0.0114, 0.3113, 0.8677], ["O", 0.8974, 0.5939, 0.7224], ["O", 0.0583, 0.3808, 0.5473], ["O", 0.1268, 0.7371, 0.6227], ["O", 0.4573, 0.6932, 0.825], ["O", 0.2753, 0.2703, 0.4683], ["O", 0.1249, 0.1114, 0.4356], ["O", 0.6931, 0.0001, 0.6135], ["Ca", 0.106, 0.0713, 0.664], ["O", 0.4581, 0.8944, 0.8832], ["O", 0.9152, 0.588, 0.6438], ["O", 0.3395, 0.9053, 0.5327], ["O", 0.197, 0.572, 0.8116], ["Hf", 0.4671, 0.3394, 0.8989], ["O", 0.32, 0.1572, 0.8122], ["O", 0.86, 0.7839, 0.5915], ["O", 0.616, 0.1313, 0.9821], ["O", 0.5074, 0.5206, 0.891], ["Hf", 0.0974, 0.4733, 0.7705], ["O", 0.609, 0.9062, 0.7131], ["O", 0.629, 0.6393, 0.6357], ["O", 0.1781, 0.6726, 0.5386], ["Ca", 0.2321, 0.6991, 0.6851], ["O", 0.8559, 0.932, 0.7691], ["O", 0.0171, 0.1402, 0.8032], ["O", 0.77, 0.0281, 0.8601], ["O", 0.4503, 0.2964, 0.959], ["Hf", 0.1451, 0.2222, 0.8366], ["O", 0.6865, 0.7431, 0.8732], ["O", 0.7444, 0.1115, 0.6969], ["Hf", 0.3484, 0.0138, 0.8534], ["O", 0.138, 0.5144, 0.7121], ["Hf", 0.4704, 0.6271, 0.6081], ["Ca", 0.2626, 0.1807, 0.9397], ["Ca", 0.3677, 0.0966, 0.5021], ["Ca", 0.7527, 0.0018, 0.4719], ["O", 0.1809, 0.0646, 0.8728], ["O", 0.1907, 0.0963, 0.7255], ["O", 0.5512, 0.2768, 0.6381], ["Ca", 0.7777, 0.7619, 0.9399], ["Hf", 0.7444, 0.587, 0.6787], ["O", 0.748, 0.5551, 0.9525], ["Hf", 0.6444, 0.0419, 0.7573], ["Hf", 0.2927, 0.7332, 0.8042], ["O", 0.0479, 0.5299, 0.4625], ["O", 0.0279, 0.5618, 0.8952], ["O", 0.3839, 0.8628, 0.431], ["Hf", 0.5432, 0.3065, 0.5789], ["O", 0.9222, 0.9636, 0.645], ["O", 0.2208, 0.7201, 0.4583], ["O", 0.3767, 0.8706, 0.9863], ["Ca", 0.6186, 0.0672, 0.9068], ["Ca", 0.3184, 0.3681, 0.6459], ["O", 0.7752, 0.7024, 0.7853], ["O", 0.2092, 0.1921, 0.6169], ["Hf", 0.0643, 0.2784, 0.5991], ["Ca", 0.5989, 0.2846, 0.7066], ["Ca", 0.8179, 0.2244, 0.8385], ["O", 0.427, 0.1497, 0.8895], ["O", 0.9598, 0.5464, 0.8066], ["Ca", 0.0816, 0.9029, 0.909], ["O", 0.756, 0.2128, 0.471], ["O", 0.7494, 0.963, 0.9527], ["Ca", 0.8555, 0.3776, 0.5175], ["O", 0.4919, 0.1316, 0.7439], ["O", 0.6152, 0.9201, 0.8016], ["Hf", 0.9624, 0.7736, 0.6466], ["O", 0.0632, 0.9282, 0.5656], ["O", 0.1244, 0.6296, 0.9883], ["O", 0.4356, 0.4617, 0.5806], ["O", 0.7152, 0.3333, 0.5682], ["Hf", 0.2157, 0.8201, 0.5706], ["O", 0.8661, 0.5986, 0.5307], ["O", 0.1961, 0.0016, 0.959], ["O", 0.1049, 0.4352, 0.6308], ["Hf", 0.8899, 0.9785, 0.5804], ["Ca", 0.2218, 0.4651, 0.4953], ["Hf", 0.5121, 0.7166, 0.8851], ["Ca", 0.5683, 0.7543, 0.7639], ["Hf", 0.7774, 0.872, 0.8321], ["O", 0.0653, 0.2642, 0.9537], ["Ca", 0.5192, 0.9466, 0.5745], ["O", 0.5351, 0.0182, 0.4639], ["O", 0.6405, 0.5438, 0.7313], ["O", 0.7837, 0.4073, 0.6747], ["Hf", 0.1053, 0.4075, 0.912], ["Hf", 0.7998, 0.5145, 0.7759], ["O", 0.806, 0.7787, 0.6865], ["Ca", 0.4119, 0.7348, 0.4949], ["O", 0.737, 0.4228, 0.8211], ["O", 0.1908, 0.3224, 0.7816], ["O", 0.0704, 0.7657, 0.7837], ["O", 0.7622, 0.7693, 0.473], ["Ca", 0.7761, 0.2332, 0.6312], ["O", 0.196, 0.772, 0.8619], ["O", 0.8822, 0.3808, 0.983], ["O", 0.3028, 0.9174, 0.8013], ["Ca", 0.0276, 0.7313, 0.4831], ["O", 0.9585, 0.9341, 0.4575], ["Hf", 0.7533, 0.7378, 0.5397]]}, "structure_after_r2scan": {"lattice_angstrom": [[10.88, 0.0, 0.0], [0.0, 10.88, 0.0], [0.0, 0.0, 32.263]], "sites_fractional": [["Si", 0.021, 0.0125, 0.4214], ["Si", 0.223, 0.2243, 0.424], ["Si", 0.9814, 0.4806, 0.4203], ["Si", 0.268, 0.7682, 0.4148], ["Si", 0.4828, 0.9724, 0.4204], ["Si", 0.7735, 0.2724, 0.4254], ["Si", 0.4983, 0.531, 0.4266], ["Si", 0.7211, 0.7265, 0.4266], ["Si", 0.1234, 0.37, 0.3802], ["Si", 0.3722, 0.1226, 0.3819], ["Si", 0.1242, 0.8791, 0.3768], ["Si", 0.3754, 0.6246, 0.3758], ["Si", 0.6162, 0.3768, 0.3874], ["Si", 0.8763, 0.1282, 0.3812], ["Si", 0.6295, 0.8718, 0.3798], ["Si", 0.8695, 0.6265, 0.3824], ["Si", 0.9995, 0.2486, 0.3368], ["Si", 0.252, 0.0022, 0.3363], ["Si", 0.9965, 0.7486, 0.338], ["Si", 0.2475, 0.4964, 0.3371], ["Si", 0.5, 0.251, 0.3403], ["Si", 0.7525, 0.0016, 0.3382], ["Si", 0.5026, 0.7506, 0.3359], ["Si", 0.7436, 0.4973, 0.3399], ["Si", 0.125, 0.125, 0.2951], ["Si", 0.375, 0.375, 0.2951], ["Si", 0.125, 0.625, 0.2951], ["Si", 0.375, 0.875, 0.2951], ["Si", 0.625, 0.125, 0.2951], ["Si", 0.875, 0.375, 0.2951], ["Si", 0.625, 0.625, 0.2951], ["Si", 0.875, 0.875, 0.2951], ["Si", 0.0, 0.0, 0.2529], ["Si", 0.25, 0.25, 0.2529], ["Si", 0.0, 0.5, 0.2529], ["Si", 0.25, 0.75, 0.2529], ["Si", 0.5, 0.0, 0.2529], ["Si", 0.75, 0.25, 0.2529], ["Si", 0.5, 0.5, 0.2529], ["Si", 0.75, 0.75, 0.2529], ["Si", 0.125, 0.375, 0.2108], ["Si", 0.375, 0.125, 0.2108], ["Si", 0.125, 0.875, 0.2108], ["Si", 0.375, 0.625, 0.2108], ["Si", 0.625, 0.375, 0.2108], ["Si", 0.875, 0.125, 0.2108], ["Si", 0.625, 0.875, 0.2108], ["Si", 0.875, 0.625, 0.2108], ["Si", 0.0, 0.25, 0.1686], ["Si", 0.25, 0.0, 0.1686], ["Si", 0.0, 0.75, 0.1686], ["Si", 0.25, 0.5, 0.1686], ["Si", 0.5, 0.25, 0.1686], ["Si", 0.75, 0.0, 0.1686], ["Si", 0.5, 0.75, 0.1686], ["Si", 0.75, 0.5, 0.1686], ["Si", 0.125, 0.125, 0.1265], ["Si", 0.375, 0.375, 0.1265], ["Si", 0.125, 0.625, 0.1265], ["Si", 0.375, 0.875, 0.1265], ["Si", 0.625, 0.125, 0.1265], ["Si", 0.875, 0.375, 0.1265], ["Si", 0.625, 0.625, 0.1265], ["Si", 0.875, 0.875, 0.1265], ["Si", 0.9974, 0.0032, 0.0831], ["Si", 0.2492, 0.2502, 0.0836], ["Si", 0.9986, 0.5022, 0.0854], ["Si", 0.2564, 0.7424, 0.0848], ["Si", 0.4972, 0.0011, 0.0843], ["Si", 0.7534, 0.2498, 0.0822], ["Si", 0.502, 0.4991, 0.0822], ["Si", 0.749, 0.7514, 0.0836], ["Si", 0.1243, 0.3801, 0.0435], ["Si", 0.3701, 0.123, 0.0405], ["Si", 0.1262, 0.8693, 0.047], ["Si", 0.3791, 0.621, 0.0377], ["Si", 0.6318, 0.3798, 0.039], ["Si", 0.8791, 0.1278, 0.0362], ["Si", 0.6224, 0.8774, 0.0418], ["Si", 0.8777, 0.628, 0.0422], ["Si", 0.9899, 0.2825, 0.9972], ["Si", 0.263, 0.963, 0.0027], ["Si", 0.0241, 0.7372, 0.0019], ["Si", 0.2222, 0.5204, 0.9987], ["Si", 0.5158, 0.2357, 0.0013], ["Si", 0.7204, 0.0239, 0.999], ["Si", 0.4839, 0.7713, 0.9974], ["Si", 0.7807, 0.4881, 0.9971], ["Ca", 0.7189, 0.4887, 0.8891], ["O", 0.3797, 0.5791, 0.6583], ["Hf", 0.0434, 0.6689, 0.8465], ["O", 0.6401, 0.2924, 0.893], ["Ca", 0.029, 0.5863, 0.5789], ["O", 0.2612, 0.3282, 0.8822], ["O", 0.5408, 0.7339, 0.9524], ["O", 0.6075, 0.6331, 0.4382], ["O", 0.9871, 0.2628, 0.6614], ["O", 0.9235, 0.1709, 0.5844], ["O", 0.4196, 0.525, 0.4692], ["Ca", 0.917, 0.177, 0.7424], ["O", 0.4885, 0.1626, 0.553], ["Ca", 0.4327, 0.5328, 0.7236], ["O", 0.9424, 0.3817, 0.7452], ["O", 0.8728, 0.3849, 0.4369], ["O", 0.5772, 0.7308, 0.5526], ["Hf", 0.326, 0.2045, 0.7479], ["Hf", 0.7304, 0.9571, 0.6713], ["O", 0.2389, 0.4572, 0.9534], ["O", 0.9754, 0.7992, 0.9597], ["Hf", 0.9157, 0.7766, 0.748], ["O", 0.7449, 0.1909, 0.7779], ["O", 0.3774, 0.7978, 0.6058], ["Hf", 0.9833, 0.4458, 0.6808], ["O", 0.3879, 0.3407, 0.7111], ["Ca", 0.1383, 0.9603, 0.7671], ["O", 0.0506, 0.8307, 0.7035], ["O", 0.3504, 0.7024, 0.7474], ["O", 0.777, 0.939, 0.5355], ["O", 0.93, 0.8067, 0.8629], ["O", 0.0192, 0.3005, 0.8643], ["O", 0.8956, 0.5996, 0.7243], ["O", 0.0561, 0.3945, 0.5465], ["O", 0.1308, 0.7444, 0.6252], ["O", 0.4601, 0.6902, 0.8275], ["O", 0.2739, 0.2752, 0.4681], ["O", 0.1237, 0.1151, 0.4372], ["O", 0.6946, 0.0072, 0.6141], ["Ca", 0.1128, 0.0781, 0.6568], ["O", 0.4541, 0.892, 0.8855], ["O", 0.9189, 0.6012, 0.6456], ["O", 0.3376, 0.9178, 0.5335], ["O", 0.1932, 0.5689, 0.812], ["Hf", 0.467, 0.3391, 0.8997], ["O", 0.3258, 0.1516, 0.8085], ["O", 0.8661, 0.7933, 0.5915], ["O", 0.615, 0.1302, 0.9842], ["O", 0.5085, 0.5203, 0.8931], ["Hf", 0.0964, 0.4707, 0.7705], ["O", 0.6091, 0.9117, 0.7153], ["O", 0.6267, 0.651, 0.6385], ["O", 0.1684, 0.6965, 0.5395], ["Ca", 0.228, 0.6996, 0.6873], ["O", 0.8387, 0.9353, 0.7695], ["O", 0.0408, 0.1198, 0.797], ["O", 0.7716, 0.0304, 0.8621], ["O", 0.4477, 0.2899, 0.9593], ["Hf", 0.1518, 0.2103, 0.8333], ["O", 0.6849, 0.7478, 0.876], ["O", 0.7443, 0.1189, 0.6983], ["Hf", 0.3597, 0.0131, 0.8514], ["O", 0.1375, 0.5172, 0.7127], ["Hf", 0.4727, 0.6394, 0.6083], ["Ca", 0.2638, 0.1701, 0.9369], ["Ca", 0.3718, 0.107, 0.5006], ["Ca", 0.7551, 0.0072, 0.471], ["O", 0.1947, 0.0619, 0.8734], ["O", 0.2106, 0.0987, 0.7176], ["O", 0.5588, 0.2843, 0.6361], ["Ca", 0.7788, 0.7636, 0.9424], ["Hf", 0.7478, 0.5958, 0.6793], ["O", 0.7462, 0.557, 0.9546], ["Hf", 0.6499, 0.0462, 0.7597], ["Hf", 0.2948, 0.7253, 0.8077], ["O", 0.0403, 0.5292, 0.4631], ["O", 0.0247, 0.5524, 0.8938], ["O", 0.3811, 0.862, 0.4325], ["Hf", 0.5481, 0.3181, 0.5772], ["O", 0.9164, 0.9747, 0.648], ["O", 0.2216, 0.7116, 0.4583], ["O", 0.375, 0.872, 0.988], ["Ca", 0.6225, 0.0708, 0.9094], ["Ca", 0.3209, 0.3794, 0.6433], ["O", 0.7715, 0.7047, 0.7875], ["O", 0.2139, 0.2104, 0.6131], ["Hf", 0.0647, 0.2921, 0.5974], ["Ca", 0.6015, 0.2894, 0.705], ["Ca", 0.81, 0.2317, 0.8423], ["O", 0.4363, 0.1499, 0.887], ["O", 0.959, 0.5447, 0.8063], ["Ca", 0.0857, 0.8998, 0.9091], ["O", 0.7521, 0.2163, 0.471], ["O", 0.7488, 0.9634, 0.9546], ["Ca", 0.8586, 0.3923, 0.5149], ["O", 0.5006, 0.143, 0.7444], ["O", 0.6075, 0.9295, 0.8051], ["Hf", 0.9656, 0.7866, 0.6471], ["O", 0.0713, 0.9518, 0.5803], ["O", 0.1261, 0.6331, 0.9895], ["O", 0.4396, 0.4724, 0.5815], ["O", 0.7201, 0.3468, 0.5675], ["Hf", 0.2173, 0.8359, 0.5731], ["O", 0.8686, 0.6112, 0.5305], ["O", 0.1919, 0.9997, 0.9606], ["O", 0.1041, 0.4472, 0.6299], ["Hf", 0.8871, 0.9904, 0.5829], ["Ca", 0.2221, 0.4705, 0.4904], ["Hf", 0.5119, 0.7165, 0.8884], ["Ca", 0.563, 0.7628, 0.7666], ["Hf", 0.775, 0.8743, 0.8344], ["O", 0.0652, 0.2644, 0.9529], ["Ca", 0.523, 0.9582, 0.5723], ["O", 0.5352, 0.0131, 0.4655], ["O", 0.6434, 0.5463, 0.7314], ["O", 0.7873, 0.4162, 0.6734], ["Hf", 0.11, 0.4015, 0.9097], ["Hf", 0.7975, 0.5168, 0.7767], ["O", 0.8075, 0.7866, 0.6874], ["Ca", 0.4068, 0.7425, 0.4951], ["O", 0.7384, 0.4284, 0.8233], ["O", 0.1944, 0.3209, 0.7798], ["O", 0.0614, 0.7692, 0.7852], ["O", 0.7601, 0.7777, 0.4728], ["Ca", 0.7779, 0.2445, 0.6308], ["O", 0.1938, 0.763, 0.8633], ["O", 0.8817, 0.381, 0.9838], ["O", 0.3076, 0.9082, 0.8017], ["Ca", 0.0256, 0.7324, 0.4807], ["O", 0.963, 0.9378, 0.4599], ["Hf", 0.756, 0.7496, 0.5387]]}, "definitions": "The barrier for holes is the channel's valence edge less the insulator's, and that for electrons is the insulator's conduction edge less the channel's. By our own rule, the glass's valence edge passes over one filled level for every 20 anions, which in oxides usually puts it 0.2 to 0.7 eV under the highest, and with nitrogen can put it further. Its conduction edge passes over up to as many empty levels that are spread over fewer than ten atoms.", "run_times": ["r²SCAN and HSE06 on the channel's crystal in our DFT code (8 atoms): 26 s on 16 vCPUs (Intel Xeon).", "melt, quench and vibrations of the glass with PET-MAD, 6 runs (105 atoms): 2,150 to 2,675 s each on 4 vCPUs (AMD EPYC).", "r²SCAN relaxation of the glass in our DFT code, 6 runs (105 atoms): 153 to 1,442 s each on 16 vCPUs (AMD EPYC, Intel Xeon).", "levels of the glass in our DFT code, once with HSE06 and twice with dielectric-dependent PBE0, 6 runs (105 atoms): 426 to 1,017 s each on 16 vCPUs (AMD EPYC, Intel Xeon).", "melt and quench of the insulator on the channel with PET-MAD, 10 runs (219 atoms): 526 to 1,757 s each on 16 vCPUs (AMD EPYC, Intel Xeon).", "r²SCAN relaxation of the stack in our DFT code, 10 runs (219 atoms): 156 to 546 s each on 16 vCPUs (AMD EPYC, Intel Xeon)."]}